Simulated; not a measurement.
{"formula": "Bi2CoTiO6", "space_group": "R3", "property": "relaxed structure and formation energy", "method": {"name": "r²SCAN+U (U = 2.3 eV on Co and 1.4 eV on Ti)", "program": "dft", "known_error": "On oxides and halides with a U in our tests, it missed measured formation enthalpies by 0.03 eV per atom and volumes by 1% on average. Its competing phases and elements may have used one too. Put on one zero, their energies agreed within 0.13 meV per atom in nine of ten, but about one magnetic run in fifty ended in another state."}, "notes": ["A learned potential took the relaxation's first steps, and DFT finished it. No distortion of lower symmetry was looked for, except any that an order of spins or orbitals brings, so the crystal may be unstable against one.", "The values with spin–orbit coupling rest on a further run, with no atom moved and the spins started along c. All the others leave it out. In our tests on four compounds of Pb, formation energies lay 0.12 eV per atom below measured enthalpies on average without the coupling, and 0.03 below with it.", "The hull is built from a list of measured and predicted phases of these elements, in the same method. Most of those were relaxed by a learned potential and then loosely by DFT, which in a few left the potential's cell as it was.", "The energies of the metals with a U, and of O₂, F₂ and Cl₂, each have a shift that is fitted to measured formation enthalpies.", "A label such as Bi1 counts that element's sites, in the structure's order.", "The formation energy is relative to rhombohedral Bi, Co's fitted energy, Ti's fitted energy and O₂'s fitted energy.", "Our list of phases has no other structure of this formula, so none was compared.", "Its gap is called direct or indirect in the zone of the magnetic cell, which is twice as large as the crystal's primitive cell and folds its bands.", "In our tests on oxides, the gap in r²SCAN with a U missed measured ones by 0.5 eV on average, and was about as often too wide as too narrow.", "With spin–orbit coupling a gap in r²SCAN+U is usually too narrow, so it needn't be nearer the real one than the gap without.", "r²SCAN+U can choose the wrong magnetic order, or give one to a crystal that really has none."], "caution": "Some of these results are doubtful; see the notes after them.", "structure": {"cell": {"a": 5.615, "c": 13.967}, "sites": [["Bi", "3a", 0, 0, 0], ["Bi", "3a", 0, 0, 0.4952], ["Co", "3a", 0, 0, 0.7211], ["Ti", "3a", 0, 0, 0.2188], ["O", "9b", 0.1006, 0.7342, 0.7835], ["O", "9b", 0.1029, 0.337, 0.2808]], "relaxed_in": "r²SCAN+U (U = 2.3 eV on Co and 1.4 eV on Ti)", "before_relaxation": {"source": "a calculated one from the Alexandria database", "space_group": "R3", "cell": {"a": 5.643, "c": 14.167}, "sites": [["Bi", "3a", 0, 0, 0], ["Bi", "3a", 0, 0, 0.4942], ["Co", "3a", 0, 0, 0.7202], ["Ti", "3a", 0, 0, 0.2192], ["O", "9b", 0.0945, 0.7307, 0.7836], ["O", "9b", 0.0962, 0.3347, 0.2808]]}}, "values": {"formation_energy_eV_per_atom": -1.929, "energy_above_hull_meV_per_atom": 22, "band_gap_eV": 2.77, "gap_is_direct": false, "least_direct_gap_eV": 3.0, "density_g_per_cm3": 8.11, "volume_Å3_per_atom": 12.71, "magnetic_order": "antiferromagnetic", "kind_of_order_is_decided_in_this_method": true, "net_moment_μB_per_formula_unit": 0.0, "formation_energy_with_spin_orbit_eV_per_atom": -1.834, "band_gap_with_spin_orbit_eV": 2.45, "dimensions_of_bonding": 3, "is_polar": true, "nearest_neighbours_Å": {"Ti–O": 1.89, "Co–O": 2.04, "Bi–O": 2.24}, "neighbours": {"Bi1": "6 O (3 at 2.24 and 3 at 2.55 Å)", "Bi2": "6 O (3 at 2.34 and 3 at 2.43 Å)", "Co": "6 O (3 at 2.04 and 3 at 2.22 Å) [CoO₆ octahedron, angles 80 to 103°]", "Ti": "6 O (3 at 1.89 and 3 at 2.09 Å) [TiO₆ octahedron, uneven bonds, angles 79 to 101°]", "O1": "1 Co at 2.04 Å, 1 Ti at 2.09 Å and 2 Bi at 2.24 and 2.43 Å", "O2": "1 Ti at 1.89 Å, 1 Co at 2.22 Å and 2 Bi at 2.34 and 2.55 Å"}, "shortest_distances_of_other_pairs_Å": {"Bi–Ti": 3.06, "Bi–Co": 3.15, "Bi–Bi": 3.95, "Co–Ti": 3.97}, "lowest_mixture_of_other_formulas": [{"formula": "Bi12TiO20", "space_group": "I23", "share_of_atoms": 0.412, "formation_energy_eV_per_atom": -1.561, "structure_is_from": "the Materials Project"}, {"formula": "Co2TiO4", "space_group": "P4_322", "share_of_atoms": 0.35, "formation_energy_eV_per_atom": -2.16, "structure_is_by_analogy": true}, {"formula": "Bi4Ti3O12", "space_group": "Aea2", "share_of_atoms": 0.237, "formation_energy_eV_per_atom": -2.321, "structure_is_from": "the Materials Project"}], "energy_above_that_mixture_meV_per_atom": 22}, "notes_on_the_results": {"notes": ["Through its 6 O, Bi1 shares a face with 1 Ti, edges with 3 Co, and corners with 6 Bi (Bi–O–Bi 111 to 116°) and 3 Ti. Through its 6 O, Bi2 shares a face with 1 Co, edges with 3 Ti, and corners with 6 Bi (Bi–O–Bi 111 to 116°) and 3 Co. Through its 6 O, Co shares a face with 1 Bi, edges with 3 Bi, and corners with 3 Bi and 6 Ti. Through its 6 O, Ti shares a face with 1 Bi, edges with 3 Bi, and corners with 3 Bi and 6 Co.", "Occupations of the d shells' natural orbitals, out of 1 for each spin, with U = 2.3 eV on Co and 1.4 eV on Ti: Co, majority 1.00 × 3, 0.99 × 2 and minority 0.99 × 2, 0.11 × 2, 0.04; Ti, 0.29 × 2, 0.17 × 3 in both spins.", "The electrons with a U may settle in several states, and this is the lowest that a search found in this cell."]}, "run_times": {"relaxation_and_ground_state": ["The learned potential PET-OMat, first guess at the structure, which DFT may not use (10 atoms): 11 s on 4 vCPUs (AMD EPYC).", "r²SCAN+U single point, 8 runs: from 7 s (10 atoms, 4×4×4 k-mesh, light settings) to 16 s (20 atoms, 32 k-points, spin-polarised, light settings) on 4 vCPUs (AMD EPYC), summing to 95 s.", "r²SCAN+U single point, 5 runs (spin-polarised): from 11 s (20 atoms, 32 k-points, light settings) to 22 s (10 atoms, 392 k-points) on 16 vCPUs, summing to 79 s.", "r²SCAN+U search for the lowest filling of the orbitals, 2 runs (spin-polarised, light settings): 15 s (20 atoms, 16 k-points) and 35 s (10 atoms, 25 k-points) on 4 vCPUs (AMD EPYC).", "r²SCAN+U relaxation (10 atoms, 4×4×4 k-mesh, spin-polarised, 8 steps): 29 s on 4 vCPUs (AMD EPYC).", "r²SCAN+U single point with band energies, 2 runs (20 atoms, 196 k-points, spin-polarised): 47 s (bands at 50 k-points) and 50 s (bands at 63 k-points) on 16 vCPUs (AMD EPYC).", "r²SCAN+U single point with band energies (20 atoms, 32 k-points, bands at 9 k-points, spin-polarised): 24 s on 4 vCPUs (AMD EPYC).", "r²SCAN+U+SOC single point with band energies, 2 runs (20 atoms, 32 k-points): 90 s (bands at 9 k-points) and 20 min (with a search for the band edges over many further k-points) on 16 vCPUs (AMD EPYC).", "Together these used 6.8 vCPU-hours."]}}